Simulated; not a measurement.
{"material": "amorphous Sc₂O₃", "defect": "holes trapped by the film itself, singly and as a closed-shell pair", "method": "These results are calculated by density functional theory, in the hybrid HSE06 unless a key names another functional. The film is modelled by 6 periodic cells, with no surface, which were chosen from 11 for a low energy and a wide gap. First the learned potential PET-MAD-S 1.6 quenched them from the melt at about 300 K/ps, with springs to keep hot anions from pairing. r²SCAN then aged each by keeping whichever of over 100 local disturbances lowered it, and r²SCAN+rVV10 relaxed it to zero stress. Plain r²SCAN then relaxed its atoms once more. Each site is one cell, with the deepest trap that was found in it at each charge. A pair can lie elsewhere than a single carrier, or switch several bonds, so U needn't be one trap's. Our plane-wave PAW DFT code relaxed each charge at fixed volume and spin, first in r²SCAN (500 eV) from distorted starts and from the neighbouring charges' structures, and then in HSE06 (450 eV) from the best of those, at Γ. Spin–orbit coupling and zero-point motion are left out. Charged cells have Kumagai and Oba's correction, and vertical levels that of Gake et al., both in our own code, with the film's dielectric constants from perturbation theory in r²SCAN, at Γ in one to three of its cells.", "known_error": "In our tests, mostly on vacancies, H and main-group guests in oxides and nitrides, a site's thermodynamic level in HSE06 moved by 0.05 eV in VASP at the same structures (root mean square), by 0.2 in a cell four times as large, and by 0.2 with 60% more starts, which moved a mean of six sites by 0.1. Most hardly moved, and a few by 1 eV or more. Those starts moved HSE06's vertical levels by 0.4 eV, and formation energies in both HSE06 and r²SCAN by 0.2, apart from two sites in Si₃N₄. Where we compared them, HSE06's gaps of such cells lay from about 1.5 eV under measured ones (SiO₂ and AlN) to about 1 over (Nb₂O₅), so whether a level near an edge is in a real film's gap isn't settled.", "check_against_measurements": "In HSE06, eleven vertical levels in amorphous oxides were 0.9 eV from measured absorption, photoemission and detrapping energies (root mean square), which misses our bar of 0.6, though an absorption also has the attraction that these leave out. The error in a change was 1.2 eV, against 2.1 for predicting none. HSE06's thermodynamic levels in two silicate glasses failed against redox potentials in melts: under 80% of pairs were in order, and changes were worse than predicting none. A melt compensates each charge and these cells don't, and the errors follow the defect's charge, by about 1 eV for each unit.", "definitions": "A level is the Fermi level at which two relaxed charges are equal in energy, whatever barrier lies between them. A vertical level keeps the atoms of its first charge, and has no attraction between electron and hole. Each method's edges are its own highest filled and lowest empty levels of the same cell with nothing added. They can be tail states, and they and the film's own traps can lie on the miscoordinated atoms that a fast quench leaves. U is the level at which a charge gains an electron less that at which it loses one. A carrier counts as spread if under about half of it lies in a sphere of 15 atoms' volume. So small a cell can't hold a shallow, hydrogen-like state. A state with no unpaired electron is spin-restricted. Each method has its own state of each charge, which is the lowest that it found, except that one with a spread carrier has to be 0.7 eV lower to count. Charges that weren't tried can be lower, as the film itself can trap further carriers. A bond is any contact within 0.45 Å of the covalent radii's sum that no third atom bridges at over 80°. An atom's spin or share is that in its Voronoi cell.", "charges_tried": ["+2", "+1", "0"], "site": "1 of 6", "the_host_cells_atoms_by_number_of_bonds_in_r2scan": {"O": {"3": 4, "4": 51, "5": 8}, "Sc": {"5": 5, "6": 28, "7": 9}}, "structure_before_relaxing_made_from_the_r2scan_host": {"lattice_angstrom": [[10.587, -0.174, -0.213], [-0.176, 10.63, -0.289], [-0.214, -0.291, 10.99]], "positions_angstrom": {"O1": [7.48, 3.01, 3.2], "O2": [3.32, 0.96, 7.5], "O3": [-0.55, 3.0, 2.89], "O4": [5.88, 6.0, 7.72], "O5": [9.11, 4.94, 4.16], "O6": [10.63, 7.21, -0.68], "O7": [1.96, 3.74, 3.18], "O8": [6.01, 0.62, 4.4], "O9": [0.87, 6.06, 4.44], "O10": [5.99, 0.37, 7.21], "O11": [0.23, 1.88, 7.98], "O12": [7.01, 1.21, 1.12], "O13": [8.42, 7.66, 8.18], "O14": [2.43, 4.16, 0.59], "O15": [3.97, 6.04, 3.98], "O16": [9.09, 2.67, 5.72], "O17": [1.48, 0.94, 2.59], "O18": [4.4, 0.67, 1.98], "O19": [3.49, 9.2, 10.51], "O20": [4.55, 3.31, 3.71], "O21": [0.5, -0.66, 5.64], "O22": [2.6, 6.56, 9.96], "O23": [5.33, 4.01, 9.64], "O24": [2.89, 8.97, 2.22], "O25": [9.31, 7.38, 5.75], "O26": [5.19, 6.77, 10.14], "O27": [-0.22, 4.79, 1.1], "O28": [3.44, 3.02, 5.84], "O29": [7.9, 5.2, 9.62], "O30": [2.44, 8.06, 5.37], "O31": [6.29, 8.31, 6.71], "O32": [7.9, 6.44, 2.11], "O33": [9.21, 9.9, 1.28], "O34": [9.3, -0.58, 9.27], "O35": [10.46, 4.31, 9.16], "O36": [2.51, 6.45, 1.64], "O37": [7.63, 8.29, 3.86], "O38": [5.74, 8.94, 1.67], "O39": [5.2, 6.13, 1.6], "O40": [1.0, 9.9, 7.99], "O41": [2.87, 3.74, 8.76], "O42": [10.04, 1.95, 0.08], "O43": [3.47, 8.77, 7.67], "O44": [2.17, 1.66, -0.06], "O45": [3.41, 0.31, 4.92], "O46": [8.41, 10.31, 6.4], "O47": [7.67, 4.02, 0.64], "O48": [0.85, 4.42, 6.59], "O49": [7.68, 2.36, 9.05], "O50": [4.76, 1.13, 10.14], "O51": [6.19, 9.74, 9.3], "O52": [3.43, 5.86, 6.79], "O53": [4.94, 3.3, 1.1], "O54": [5.1, 8.5, 4.46], "O55": [0.17, 8.19, 3.0], "O56": [0.59, 7.31, 7.88], "O57": [0.76, 9.56, 10.6], "O58": [7.57, 7.7, 10.86], "O59": [9.23, 0.4, 3.84], "O60": [1.06, 2.11, 5.28], "O61": [6.05, 3.31, 6.33], "O62": [6.46, 5.66, 4.92], "O63": [8.41, 4.9, 7.05], "Sc64": [0.43, 0.69, 9.72], "Sc65": [6.79, 9.69, 5.19], "Sc66": [2.12, 2.69, 7.25], "Sc67": [1.84, 8.38, 9.21], "Sc68": [9.62, 8.96, -0.51], "Sc69": [0.35, 4.0, 4.53], "Sc70": [4.34, 7.64, 6.19], "Sc71": [6.87, 6.0, 0.25], "Sc72": [2.42, 10.6, 0.84], "Sc73": [9.07, 3.46, 10.37], "Sc74": [7.63, 3.8, 5.05], "Sc75": [2.07, 7.37, 3.38], "Sc76": [7.68, 0.33, 8.44], "Sc77": [1.48, 6.38, 6.34], "Sc78": [4.59, -0.18, 8.61], "Sc79": [3.7, 4.7, 2.22], "Sc80": [9.48, 6.92, 3.88], "Sc81": [7.75, 8.57, 1.82], "Sc82": [3.38, 2.72, 10.42], "Sc83": [9.91, 3.48, 7.35], "Sc84": [4.92, 1.54, 5.99], "Sc85": [3.99, 7.6, 0.64], "Sc86": [2.63, 2.05, 4.07], "Sc87": [4.37, 9.93, 3.23], "Sc88": [5.88, 6.88, 3.39], "Sc89": [9.96, 0.89, 5.66], "Sc90": [6.76, 4.19, 8.17], "Sc91": [5.75, 2.14, 2.66], "Sc92": [8.86, 1.32, 2.06], "Sc93": [9.84, 8.84, 7.05], "Sc94": [1.0, 2.92, 1.47], "Sc95": [9.56, 6.1, 8.72], "Sc96": [1.3, 5.83, 0.1], "Sc97": [4.56, 4.62, 5.35], "Sc98": [8.75, 4.43, 2.25], "Sc99": [5.46, 10.43, 0.2], "Sc100": [2.15, 9.95, 6.21], "Sc101": [6.19, 2.47, 10.73], "Sc102": [4.03, 5.48, 8.83], "Sc103": [7.51, 6.69, 6.39], "Sc104": [6.52, 7.75, 8.96], "Sc105": [0.09, 10.14, 3.21]}}, "gap_in_hse06_ev": 5.59, "gap_in_r2scan_ev": 4.3, "levels": [{"charges": "+2/+1", "above_valence_edge_in_hse06_ev": 1.34, "below_conduction_edge_in_hse06_ev": 4.25, "above_valence_edge_in_r2scan_ev": 0.29}, {"charges": "+1/0", "above_valence_edge_in_hse06_ev": 0.83, "below_conduction_edge_in_hse06_ev": 4.76, "above_valence_edge_in_r2scan_ev": 0.19}, {"charges": "+2/0", "above_valence_edge_in_hse06_ev": 1.09, "below_conduction_edge_in_hse06_ev": 4.5, "above_valence_edge_in_r2scan_ev": 0.24}], "vertical_levels": [{"from_charge": "+2", "to_charge": "+1", "above_valence_edge_in_hse06_ev": 5.4, "below_conduction_edge_in_hse06_ev": 0.19}, {"from_charge": "+1", "to_charge": "0", "above_valence_edge_in_hse06_ev": 2.57, "below_conduction_edge_in_hse06_ev": 3.02}], "u_by_charge_in_hse06_ev": {"+1": -0.51}, "gained_by_the_glass_itself_in_hse06_ev": 0.02, "states_in_hse06": [{"charge": "+2", "unpaired_electrons": 0, "carriers": "bound", "lowest_of_the_charges_tried_at_fermi_levels": "below 1.09 eV", "correction_included_in_hse06_ev": 0.34, "new_bonds_between_anions": ["O3–O27 at 1.47 Å"], "trapped_pairs": [{"what": "two holes, in a new bond", "mainly_on": [{"atom": "O3", "bonds": "O at 1.47, Sc at 2.14, Sc at 2.21, Sc at 2.28, Sc at 2.36 Å"}, {"atom": "O27", "bonds": "O at 1.47, Sc at 2.19, Sc at 2.26, Sc at 2.26 Å"}]}], "unpaired_electrons_tried_in_either_method": [0], "starts": {"HSE06": 2, "r²SCAN": 12}, "largest_force_ev_per_angstrom": 0.032, "relaxed_positions_of_atoms_that_moved_over_0.15_angstrom": {"O1": [7.3, 3.14, 3.4], "O3": [-0.62, 3.31, 2.57], "O6": [10.55, 7.05, -0.53], "O16": [8.88, 2.53, 6.03], "O27": [-0.37, 4.39, 1.6], "O35": [10.44, 4.24, 9.33], "O59": [9.41, 0.68, 3.64], "O60": [0.98, 2.26, 5.25], "Sc69": [0.42, 4.15, 4.51], "Sc74": [7.64, 3.82, 5.25], "Sc92": [8.95, 1.19, 1.75], "Sc94": [1.17, 2.74, 1.4], "Sc96": [1.45, 5.87, -0.03], "Sc98": [8.33, 4.5, 2.45]}}, {"charge": "+1", "unpaired_electrons": 1, "carriers": "bound", "correction_included_in_hse06_ev": 0.07, "atoms_with_most_spin": [{"atom": "O3", "spin": 0.55, "bonds": "Sc at 2.11, Sc at 2.14, Sc at 2.17, Sc at 2.24 Å"}, {"atom": "O27", "spin": 0.4, "bonds": "Sc at 2.11, Sc at 2.19, Sc at 2.29, Sc at 2.29 Å"}], "other_minima": [{"uncorrected_energy_over_this_in_hse06_ev": 0.12, "unpaired_electrons": 1}, {"uncorrected_energy_over_this_in_hse06_ev": 0.19, "unpaired_electrons": 1}], "unpaired_electrons_tried_in_either_method": [1], "starts": {"HSE06": 6, "r²SCAN": 9}, "largest_force_ev_per_angstrom": 0.012, "relaxed_positions_of_atoms_that_moved_over_0.15_angstrom": {"O1": [7.35, 3.17, 3.3], "O3": [-0.6, 3.1, 2.76], "O6": [10.55, 7.11, -0.6], "O16": [8.95, 2.59, 5.89], "O27": [-0.26, 4.67, 1.26], "O59": [9.36, 0.57, 3.68], "Sc92": [8.95, 1.21, 1.79], "Sc98": [8.55, 4.46, 2.34]}}, {"charge": "0", "unpaired_electrons": 0, "lowest_of_the_charges_tried_at_fermi_levels": "above 1.09 eV", "unpaired_electrons_tried_in_either_method": [0], "starts": {"HSE06": 2, "r²SCAN": 4}, "largest_force_ev_per_angstrom": 0.011, "relaxed_positions_of_atoms_that_moved_over_0.15_angstrom": {"O42": [10.17, 2.03, -0.13], "O59": [9.17, 0.37, 3.99], "Sc92": [8.67, 1.34, 2.36]}}]}